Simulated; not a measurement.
{"formula": "BaSbO(BO3)", "space_group": "Pnma", "property": "point defect", "of": {"defect": "Sn on Sb's site"}, "method": {"name": "r²SCAN supercell at one k-point, searched from several starting structures in PBEsol, relaxed in VASP, given its energies by single points in our DFT code, corrected for its size, and set against HSE06's band edges", "program": "VASP 6.6.1 for the supercells' structures, with our DFT code for their energies, our DFT code for the band edges and the permittivity, and pydefect 0.10.1 for the correction", "known_error": "Twenty donors' levels were 0.15 eV from measured ones on average, but the seven deeper than 0.1 eV were 0.4 off and the worst 1.4; formation energies were 0.5 eV off for Schottky and Frenkel pairs, nearly all in halides, and a like calculation of neutral oxygen vacancies was 0.8 eV off. All those tests but the oxygen vacancies' had VASP's energies for the supercells, and not our DFT code's. The cells weren't relaxed again in our DFT code, which would usually change the energies only slightly. A capture's relaxation and emission peak are more sensitive to that."}, "notes": ["Charges from +1 to −1 were calculated, in a supercell of 56 atoms whose images lie 10.0 Å apart. There, at one mean-value k-point, away from Γ, VASP relaxed eight defect structures with PBEsol, and then, with r²SCAN, the best at each charge that the defect held. A relaxation stops, often at its first step in the second functional, once it is predicted to gain under 4 meV more in the first or 8 meV in the second, and that gain is counted. One that runs out of steps may have up to 50 meV left. The size correction (after Kumagai and Oba) uses a static permittivity of 7 to over 200 by axis.", "The remaining notes are on the crystal's structure and ground state.", "The gap in r²SCAN is typically 20 to 30% too narrow, by our tests."], "caution": "Some of these results are doubtful; see the notes after them.", "structure": {"cell": {"a": 8.662, "b": 5.076, "c": 9.824}, "sites": [["Ba", "4c", 0.0063, 0.25, 0.1883], ["Sb", "4c", 0.1964, 0.25, 0.5523], ["B", "4c", 0.298, 0.25, 0.9511], ["O", "4c", 0.3036, 0.25, 0.0908], ["O", "4c", 0.4132, 0.25, 0.5802], ["O", "8d", 0.2061, 0.5101, 0.3856]], "relaxed_in": "r²SCAN", "starting_structure": "a guess, made by putting other elements into another crystal's structure, and relaxing or resizing it with learned potentials"}, "values": {"host_band_gap_eV": 4.83, "stable_charges": [1, -1], "further_charges_may_be_stable": true, "transition_levels": [{"charges": "+1/-1", "above_valence_band_eV": 1.69, "below_conduction_band_eV": 3.14}], "formation_energy_with_fermi_level_at_valence_band_top_eV": {"+1": -0.07, "0": 1.69, "-1": 3.31}, "formation_energy_with_fermi_level_in_mid_gap_eV": 0.9, "growth_for_these_energies": {"favours_the_defect": "most", "chemical_potentials_from_elements_at_0_K_eV": {"Sn": -0.79, "Sb": 0.0}, "in_equilibrium_with": ["elemental Sb", "solid BaSnO₃ from the Materials Project", "solid Ba₇Sn(BO₃)₆", "solid BaSn(BO₃)₂ from our own calculations"]}, "capture_of_a_carrier": {"charge_before": 0, "captures": "electron", "zero_phonon_line_eV": 3.21, "relaxation_energy_eV": 1.34, "mean_phonon_energy_meV": 51, "huang_rhys_factor": 26.2, "classical_barrier_to_nonradiative_capture_eV": 0.65, "emission_peak_if_radiative_eV": 1.87, "emission_width_at_300_K_eV": 0.71}}, "ground_state": {"method": "r²SCAN", "program": "our DFT code", "energy_above_hull_meV_per_atom": 0, "magnetic_order": "none"}, "notes_on_the_results": {"notes": ["Aligned by the mean electrostatic potential, HSE06's valence-band top lies 0.50 eV below r²SCAN's, and its conduction-band bottom 0.27 eV above r²SCAN's, whose gap is 4.06 eV with the supercell's settings. These values leave out spin–orbit coupling, which narrows the ground state's gap by 0.02 eV. Unless it is said below, a deep level stays put while those edges move, so its depth changes by that edge's shift.", "The formation energies and levels are from single points in our DFT code with r²SCAN, at the same k-point, on the structures that VASP relaxed: the perfect cell's and the defect's at charges of +1, 0 and −1. The elements' energies are our DFT code's too, as the chemical potentials are. The structures, the spins, the orbitals that decide which states count and the relaxation that follows a capture are VASP's. So are r²SCAN's own gap and band edges above, and the energy by which the perfect crystal traps a carrier, which therefore compares only roughly with the energies here.", "The level (+1/−1) takes more than one electron at once, but there the charge 0 lies 0.07 eV higher, so near that a negative U isn't shown.", "At a charge of −1, it has 3 O at 1.99 to 2.25 Å, where Sb had 3 O at 1.90 to 2.10 Å. At a charge of +1, it has 5 O at 1.91 to 2.11 Å, where Sb had 3 O at 1.90 to 2.10 Å, and lies 0.4 Å off the site.", "At a charge of 0 the defect can capture an electron from the conduction-band bottom, which frees 3.21 eV. The atoms then move, by 3.6 amu^½ Å in mass-weighted distance, and give 1.34 eV to phonons, so the emission peaks at 1.87 eV. Of that relaxation, 0.61 eV is the correction for the cell's size, mostly for the ions' polarisation beyond it. The motion and its forces are only those within the cell. By the forces that set off that motion, the phonons' mean energy is 51 meV, and so the Huang–Rhys factor is 26. That makes the band 0.62 eV wide at half its height in the cold, and 0.71 eV at 300 K. The two states' parabolas cross 0.65 eV up, which is the classical barrier to capture without light. Any error in HSE06's gap passes into these energies. This capture is at the level (0/−1), 1.62 eV above the valence-band top and 3.21 eV below the conduction-band bottom. That isn't among the levels above, since the state at a charge of 0 misses being stable by 0.07 eV where it comes nearest. In that state, with one unpaired electron and 42% of the atoms' spin on one Sn, it has 3 O at 1.95 to 2.15 Å, where Sb had 3 O at 1.90 to 2.10 Å. Stiff modes rule the phonons' mean energy, so the Huang–Rhys factor is a lower bound. The electron is taken from its band's edge, though by this method it first traps itself in this crystal, by 1.17 eV, which would lower the zero-phonon line by as much. In our tests in GaN, this method's emission peaks were 0.15 to 0.9 eV too low.", "O₂ is taken as no richer than at 1000 K and 1 bar, and all else is at 0 K. With the Fermi level less than 0.07 eV above the valence-band top, or less than 1.52 eV below the conduction-band bottom, its energy is below zero, so it would form until it had pushed the Fermi level back.", "Only the nearest neighbours are listed, so longer bonds may be left out. HSE06 often makes so wide a gap too narrow, by a few tenths of an eV or, in the widest, by over 2 eV, so levels may lie further from one edge or both than is given, and one just inside the true gap may be missed. The edges' error also passes into the formation energies of charged states, and of those with a shallow or localised carrier."]}, "run_times": {"this_property": ["Our DFT code, r²SCAN single point (28 atoms, 24 k-points): 21 s on 4 vCPUs (Intel Xeon).", "Our DFT code, HSE06 single point with band energies (28 atoms, 18 k-points, bands at 3 k-points): 99 s on 16 vCPUs (Intel Xeon).", "Our DFT code, r²SCAN single point with band energies (28 atoms, 54 k-points, bands at 4 k-points): 33 s on 4 vCPUs (Intel Xeon).", "Our DFT code, r²SCAN DFPT Γ-point phonons, permittivity and Born charges with their ground state (28 atoms, 24 k-points, further k-points of its own for the field's response): 96 s on 16 vCPUs (Intel Xeon).", "pydefect, finite-size charge corrections, 9 runs: 3 to 5 s each on 4 vCPUs, summing to 39 s.", "Our DFT code, r²SCAN single point, 4 runs (56 atoms, 1 k-point): from 26 s (charged cell) to 45 s (spin-polarised) on 4 vCPUs (Intel Xeon), summing to 2.1 min.", "Its runs, timed or not, include those on the perfect crystal, and any on an element, but not those behind its hull of competing phases."]}}